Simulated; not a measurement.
{"formula": "CsCa(NO2)3", "space_group": "R3", "property": "Bader charges", "method": {"name": "r²SCAN, with Bader's analysis of the density", "program": "our DFT code", "known_error": "In our tests on over 100 crystals, our DFT code's and VASP's mean charges of an element differed by 0.01 e in the median, and by about 0.3 e at most, in perchlorates, where our DFT code's match a calculation with all the electrons."}, "notes": ["A Bader charge is not an oxidation state: in a salt it's usually smaller, and in an alloy it also counts how the atoms share the space.", "Our own script averages the atoms' charges, and gives any maximum of the density on a bond between two like atoms of a non-metal or metalloid to those atoms.", "The remaining notes are on the crystal's structure and ground state.", "The gap in r²SCAN is typically 20 to 30% too narrow, by our tests."], "structure": {"cell": {"a": 7.803, "c": 9.616}, "sites": [["Cs", "3a", 0, 0, 0], ["Ca", "3a", 0, 0, 0.4661], ["N", "9b", 0.1744, 0.7939, 0.3122], ["O", "9b", 0.0088, 0.7756, 0.2835], ["O", "9b", 0.104, 0.3608, 0.4178]], "relaxed_in": "r²SCAN", "starting_structure": "a calculated one from the Materials Project"}, "values": {"mean_charges_e": {"Cs": 0.93, "Ca": 1.64, "N": 0.45, "O": -0.65}, "mean_basin_volumes_Å3": {"Cs": 34.1, "Ca": 12.1, "N": 10.4, "O": 15.3}}, "ground_state": {"method": "r²SCAN", "program": "our DFT code", "energy_above_hull_meV_per_atom": 108, "magnetic_order": "none"}, "run_times": {"this_property": ["Our DFT code, r²SCAN single point with Bader charges (11 atoms, 250 k-points): 15 s on 4 vCPUs (AMD EPYC)."]}}